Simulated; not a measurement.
{"formula": "CaAu2P4", "space_group": "Fddd", "property": "optical response and colour of a metal", "method": {"name": "r²SCAN", "program": "dft", "known_error": "In our tests on 21 metals, its reflectance near 633 nm missed the measured one by 4 percentage points in the median, but by 19 to 28 in copper, TiN and AuAl₂, and in an earlier test by 38 in VN."}, "notes": ["The spectrum is that of independent particles, without local fields or spin–orbit coupling. The free electrons' damping isn't calculated, but taken as 0.1 eV. The transitions between bands are smeared by 0.1 eV, and their lifetimes, which would smooth peaks and dips, are left out.", "A reflectance is a flat surface's at normal incidence, and the colour is that of its mirror reflection in daylight. They and ε are means over polarisations. The film is free-standing and has that mean ε, and the sunlight is AM1.5G. The sphere is far smaller than the wavelength, and a value for a range is a mean over photon energy.", "r²SCAN puts the filled d bands of Au too high, so any transitions from them begin too low, in a true metal by some tenths of an eV.", "The remaining notes are on the crystal's structure and ground state.", "The ground state's two gaps alone don't show whether spin–orbit coupling has inverted the bands."], "caution": "Some of these results are doubtful; see the notes after them.", "values": {"unscreened_plasma_energy_of_free_electrons_eV": null, "polarisation_of_plasmon_and_onset": "none, as they are those of the mean ε", "lowest_plasmon_eV": null, "interband_onset_eV": 0.65, "reflectance_percent": {"450 nm": 38, "550 nm": 40, "633 nm": 38, "650 nm": 38}, "permittivity_at_633_nm": {"ε1": 18, "ε2": 4.6}, "interband_ε2": {"0.5 eV": 0.1, "0.75 eV": 2.3, "1 eV": 1.2, "1.25 eV": 1.4, "1.5 eV": 2.5, "2 eV": 5.4, "3 eV": 10, "5 eV": 12}, "colour_CIELAB": {"L*": 69, "a*": -1, "b*": 2, "C*": 2}, "sunlight_absorbed_by_an_opaque_piece_percent": 64, "daylight_through_a_10_nm_film_percent": 36, "width_of_hyperbolic_range_eV": 0.0, "absorption_of_a_small_sphere_in_water_um2_per_um3": {"400 to 700 nm": 5.8, "700 to 1350 nm": 0.9}, "mean_interband_ε2_from_800_to_2500_nm": 1.5}, "structure": {"origin_choice": 2, "cell": {"a": 5.674, "b": 9.625, "c": 22.128}, "sites": [["Ca", "8a", 0.125, 0.125, 0.125], ["Au", "16g", 0.125, 0.125, 0.3035], ["P", "32h", 0.0437, 0.0196, 0.5482]], "relaxed_in": "r²SCAN", "starting_structure": "a guess, made by putting other elements into another crystal's structure, and relaxing or resizing it with learned potentials"}, "ground_state": {"method": "r²SCAN", "program": "dft", "energy_above_hull_meV_per_atom": 75, "magnetic_order": "none"}, "notes_on_the_results": {"notes": ["In this method it is a semimetal, whose few free carriers depend on how the Fermi level is smeared. Their plasma energy comes out about 0.4 eV (0.4 along a, 0.5 along b and 0.4 along c), which is too rough to count as a value, and the plasmon gets none either.", "Up to 8 eV, the mean ε₂ of the transitions between bands has local peaks of 2.5 at 0.8 eV and 17 at 3.8 eV. It first reaches 1 at 0.65 eV.", "At 633 nm, depending on the polarisation, it reflects 35% along a, 43% along b and 37% along c, a contrast of 8 points.", "The absorption of a small sphere of it in water has no strong, clear peak between 0.5 and 5 eV, but rises to 41 μm² per μm³ by 5 eV. The sphere's plasmon needs ε₁ near −3.5 and a small ε₂.", "From 3.91 eV to 4.96 eV, ε₁ is negative for one polarisation and positive for another. But to count as hyperbolic it has to be larger in size than ε₂ in both, and no such range is 0.05 eV wide. Within that stretch it comes nearest at 4.56 eV, where ε is 3.3 + 14i along a, −1.3 + 12i along b and 3.9 + 13i along c.", "The remaining notes are on the crystal's structure and ground state.", "The ground state's bands, in r²SCAN, touch or overlap only slightly, and that functional can close a real gap."]}, "run_times": {"this_property": ["r²SCAN single point with independent-particle optics (14 atoms, 192 k-points, 96-point k-mesh for the optics, 165 bands, k·p interpolation between the k-points): 2.3 min on 4 vCPUs (AMD EPYC)."]}}